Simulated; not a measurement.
{"material": "amorphous Al₅₆Si₃₁Ti₁₃ oxide", "family": "silicate glasses and oxynitrides", "design": {"base": "Al", "second": "Si", "second_percent": 31, "third": "Ti", "third_percent": 13, "fourth": null, "fourth_percent": 0, "nitrogen": 0}, "nominal_atomic_percent": {"Al": 20.59, "O": 63.24, "Si": 11.4, "Ti": 4.78}, "method": "One cell of this glass, which learned potentials quenched from the melt and DFT then relaxed. One cell's values scatter about the glass's. Springs kept the hot anions from pairing. So fast a quench leaves more disorder than a real glass has, and the composition may really crystallise or unmix. VASP then calculated the cells in r²SCAN+rVV10 at one k-point, without spin. A cell counts as relaxed if no force is over 0.15 eV/Å. A learned potential proposes how the ions follow a strain or a field, and directions in which it slides are pinned. That can leave one cell's modulus a fifth too high. The moduli are Voigt's averages, an upper bound. Neighbours are counted within 1.32 times the cation's usual distance to its three nearest anions, and their means are over the cations. The mean bond length averages each kind of bond's median. The formation energy is from the elements' crystals and molecules, whose runs had their own cutoff and k-meshes, with no correction. The electrons' responses are plain r²SCAN's. The spectrum is of independent electrons on a finer mesh, with the empty bands raised by HSE06's shift. Tauc's line is fitted where α is 30,000 to 200,000 per cm, and no gap is given where it ends well below the cells' lowest transitions. The index is at 633 nm, from ε∞ in a finite field, with that spectrum's dispersion.", "check_against_measurements": {"summary": "Against measurements on dense films and bulk glasses of oxides and oxynitrides, this method's mean error, and its root-mean-square error in a change, were: density 1% low and 5% (45 cases); Young's modulus 18% low and 21% (29 cases); index 1% high and 3% (34 cases); dielectric constant κ 3% low and 37% (76 cases); Tauc gap 13% low and 23% (31 cases, and 1 with no value). Over amorphous materials of all sorts, they were 1% high and 2% for 50 bond lengths, and 1% high and 13% for 53 coordination numbers. No formation energy or thermal conductivity was compared.", "properties": {"density": {"bar": "met", "least_change_taken_as_resolved": "12%"}, "Young's modulus": {"bar": "missed, with an error in a change of 21% (23% among films), against a bar of 11% and 64% for predicting no change", "least_change_taken_as_resolved": "26%"}, "refractive index": {"bar": "missed, with an error in a change of 4.1% among films, against a bar of 3.5% and 19% for predicting no change", "least_change_taken_as_resolved": "7%"}, "dielectric constant κ": {"bar": "missed, with an error in a change of 37% (45% among films), against a bar of 15% and 90% for predicting no change", "least_change_taken_as_resolved": "57%"}, "Tauc gap": {"bar": "missed, with an error in a change of 23%, against a bar of 9% and 39% for predicting no change", "least_change_taken_as_resolved": "26%"}, "mean bond length": {"bar": "missed, with an error in a change of 2.7% among films, against a bar of 2% and 22% for predicting no change", "least_change_taken_as_resolved": "4%"}, "mean coordination number": {"bar": "missed, with an error in a change of 13% (15% among films), against a bar of 10% and 69% for predicting no change", "least_change_taken_as_resolved": "17%"}}}, "atoms_in_the_cell": {"Al": 22, "O": 65, "Si": 11, "Ti": 5}, "density_g_per_cm3": 2.956, "youngs_modulus_gpa": 115.734, "mean_coordination": 4.421, "mean_bond_length_angstrom": 1.776, "formation_energy_ev_per_atom": -3.112, "bulk_modulus_gpa": 76.562, "shear_modulus_gpa": 46.365, "failures": [], "structure_from_the_learned_potential": {"cubic_cell_side_angstrom": 10.715, "positions_angstrom": {"Al": [[9.388, 10.034, 0.286], [7.042, 1.019, 1.619], [1.915, 7.437, 10.033], [9.934, 1.918, 1.899], [3.156, 6.027, 5.224], [7.507, 9.002, 8.497], [7.281, 9.61, 5.311], [0.858, 4.329, 6.928], [4.291, 0.701, 2.859], [6.444, 2.137, 4.797], [8.57, 7.506, 0.308], [6.349, 5.49, 0.603], [2.266, 1.42, 1.157], [3.327, 9.086, 5.353], [2.928, 7.253, 2.628], [4.882, 0.648, 6.692], [3.487, 2.561, 5.046], [7.983, 4.452, 5.591], [9.624, 8.928, 3.172], [1.476, 0.449, 6.406], [1.139, 7.368, 6.999], [4.289, 0.857, 10.267]], "O": [[4.633, 9.478, 6.618], [8.767, 6.089, 5.664], [7.04, 4.868, 9.879], [0.458, 4.727, 2.857], [10.482, 0.246, 10.045], [6.831, 7.211, 0.554], [7.821, 8.566, 6.753], [4.904, 4.224, 8.302], [9.216, 8.643, 1.472], [4.54, 6.353, 6.592], [5.959, 10.539, 2.392], [2.649, 4.871, 9.658], [0.103, 1.454, 6.111], [1.73, 9.943, 5.006], [3.676, 4.328, 5.42], [1.183, 8.928, 10.258], [8.283, 2.641, 5.597], [10.492, 3.935, 5.539], [5.963, 8.128, 8.758], [8.626, 9.68, 4.316], [4.8, 9.716, 10.616], [7.071, 4.732, 7.193], [1.456, 10.452, 7.986], [5.119, 0.729, 8.505], [0.014, 10.269, 2.888], [2.19, 2.979, 3.915], [6.664, 4.656, 2.024], [2.439, 0.429, 10.36], [3.571, 7.614, 9.352], [10.403, 8.03, 6.382], [3.582, 7.58, 4.419], [6.332, 1.166, 10.667], [4.181, 9.98, 4.014], [10.098, 7.225, 3.584], [4.651, 5.678, 0.359], [5.252, 2.496, 6.334], [2.299, 6.563, 0.856], [9.671, 6.232, 10.517], [0.834, 6.847, 8.706], [6.366, 4.161, 4.859], [2.754, 4.008, 1.486], [3.145, 1.129, 6.127], [2.716, 5.628, 3.432], [7.098, 2.574, 8.595], [6.407, 0.428, 5.603], [4.762, 1.951, 3.979], [2.304, 3.517, 7.533], [1.867, 8.577, 2.716], [8.581, 4.565, 3.74], [7.578, 0.008, 8.435], [8.858, 3.247, 1.402], [7.141, 2.242, 3.016], [6.362, 8.339, 4.443], [0.766, 2.156, 1.239], [3.706, 2.491, 9.723], [4.485, 7.842, 1.861], [9.941, 2.05, 3.639], [10.417, 4.651, 8.22], [8.542, 8.864, 9.884], [2.641, 8.173, 6.834], [1.505, 5.863, 6.086], [2.44, 0.472, 2.716], [8.714, 0.604, 1.307], [4.073, 1.422, 1.262], [8.907, 6.821, 8.165]], "Si": [[9.897, 2.374, 5.17], [1.988, 4.206, 2.928], [3.134, 5.185, 0.45], [10.081, 6.012, 8.989], [6.642, 1.114, 9.057], [6.588, 4.086, 8.611], [3.335, 3.668, 8.768], [1.193, 10.398, 9.576], [7.834, 3.706, 2.517], [1.504, 10.004, 3.322], [8.974, 7.371, 6.633]], "Ti": [[4.424, 7.872, 7.633], [10.138, 5.559, 4.075], [5.04, 8.038, 10.618], [5.375, 8.903, 3.154], [5.273, 4.398, 6.289]]}}, "structure_relaxed_by_dft": {"cubic_cell_side_angstrom": 10.702, "positions_angstrom": {"Al": [[9.384, 10.041, 0.288], [7.044, 1.036, 1.61], [1.904, 7.452, 10.043], [9.918, 1.947, 1.888], [3.128, 5.983, 5.215], [7.5, 8.986, 8.482], [7.252, 9.573, 5.307], [0.852, 4.309, 6.935], [4.303, 0.677, 2.85], [6.441, 2.128, 4.803], [8.553, 7.518, 0.317], [6.335, 5.508, 0.608], [2.275, 1.424, 1.172], [3.346, 9.051, 5.328], [2.924, 7.224, 2.639], [4.885, 0.644, 6.681], [3.464, 2.543, 5.019], [7.982, 4.448, 5.593], [9.614, 8.925, 3.175], [1.487, 0.433, 6.388], [1.15, 7.362, 7.011], [4.294, 0.869, 10.258]], "O": [[4.647, 9.452, 6.6], [8.766, 6.082, 5.658], [7.03, 4.89, 9.87], [0.416, 4.7, 2.832], [10.462, 0.284, 10.029], [6.813, 7.23, 0.572], [7.8, 8.544, 6.744], [4.903, 4.226, 8.282], [9.19, 8.659, 1.48], [4.522, 6.325, 6.587], [5.982, 10.527, 2.376], [2.639, 4.867, 9.621], [0.124, 1.446, 6.081], [1.754, 9.919, 4.994], [3.674, 4.297, 5.398], [1.175, 8.947, 10.268], [8.272, 2.63, 5.596], [10.47, 3.936, 5.537], [5.951, 8.116, 8.76], [8.611, 9.642, 4.332], [4.786, 9.727, 10.616], [7.071, 4.726, 7.18], [1.452, 10.443, 7.975], [5.111, 0.722, 8.493], [0.018, 10.262, 2.899], [2.167, 2.951, 3.896], [6.649, 4.697, 2.046], [2.437, 0.459, 10.348], [3.559, 7.625, 9.348], [10.406, 8.022, 6.382], [3.537, 7.531, 4.424], [6.335, 1.162, 10.649], [4.205, 9.918, 3.97], [10.078, 7.22, 3.569], [4.642, 5.664, 0.339], [5.264, 2.489, 6.335], [2.285, 6.547, 0.853], [9.655, 6.242, 10.526], [0.834, 6.858, 8.717], [6.362, 4.152, 4.854], [2.749, 3.999, 1.468], [3.154, 1.115, 6.116], [2.663, 5.594, 3.429], [7.093, 2.58, 8.592], [6.394, 0.411, 5.584], [4.755, 1.925, 3.984], [2.3, 3.481, 7.515], [1.865, 8.554, 2.693], [8.559, 4.557, 3.747], [7.566, 0.006, 8.397], [8.824, 3.262, 1.388], [7.114, 2.253, 3.007], [6.345, 8.287, 4.435], [0.789, 2.194, 1.285], [3.734, 2.503, 9.716], [4.474, 7.811, 1.859], [9.902, 2.059, 3.624], [10.413, 4.652, 8.227], [8.536, 8.873, 9.875], [2.649, 8.173, 6.836], [1.519, 5.844, 6.127], [2.456, 0.457, 2.71], [8.716, 0.626, 1.309], [4.083, 1.428, 1.267], [8.901, 6.82, 8.162]], "Si": [[9.885, 2.369, 5.16], [1.946, 4.17, 2.895], [3.124, 5.175, 0.43], [10.071, 6.012, 8.997], [6.641, 1.113, 9.037], [6.584, 4.094, 8.604], [3.337, 3.66, 8.746], [1.188, 10.414, 9.568], [7.807, 3.717, 2.516], [1.513, 9.978, 3.311], [8.969, 7.367, 6.625]], "Ti": [[4.412, 7.854, 7.621], [10.112, 5.555, 4.054], [5.028, 8.05, 10.592], [5.423, 8.874, 3.098], [5.27, 4.389, 6.276]]}}, "run_times": ["melt and quench on the learned potential PET-MAD-S 1.6 (with VASP's single points, to correct its pressure), 6 runs (98 to 103 atoms): 8,075 to 8,792 s each on 4 vCPUs (AMD EPYC).", "r²SCAN+rVV10 relaxation in VASP, 6 runs (98 to 103 atoms): 408 to 978 s each on 16 vCPUs (AMD EPYC, Intel Xeon).", "r²SCAN response to a field in VASP, 4 runs (98 atoms): 1,452 to 1,638 s each on 16 vCPUs (AMD EPYC).", "r²SCAN+rVV10 force constants in VASP, 4 runs (98 atoms): 586 to 743 s each on 16 vCPUs (AMD EPYC, Intel Xeon).", "r²SCAN+rVV10 elastic constants in VASP, 6 runs (98 to 103 atoms): 704 to 1,119 s each on 16 vCPUs (AMD EPYC, Intel Xeon).", "HSE06 levels in VASP, 4 runs (98 atoms): 145 to 211 s each on 16 vCPUs (AMD EPYC).", "r²SCAN optical spectrum in VASP, 4 runs (98 atoms): 452 to 644 s each on 16 vCPUs (AMD EPYC, Intel Xeon).", "r²SCAN response to a field in VASP (again, by damped steps, as the Born charges had missed their sum rule) (98 atoms): 1,189 s on 16 vCPUs (Intel Xeon)."]}